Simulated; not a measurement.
{"formula": "PdAuV2S4", "space_group": "P-3m1", "property": "relaxed structure and formation energy", "method": {"name": "r²SCAN", "program": "dft", "known_error": "On magnetic metals in our tests, it missed measured formation enthalpies by 0.08 eV per atom and volumes by 2% on average. Its competing phases and elements may have used any of our builds. Put on one zero, their energies agreed within 0.13 meV per atom in nine of ten, but about one magnetic run in fifty ended in another state."}, "notes": ["A learned potential took the relaxation's first steps, and DFT finished it. No distortion of lower symmetry was looked for, except any that an order of spins or orbitals brings, so the crystal may be unstable against one.", "The values with spin–orbit coupling rest on a further run, with no atom moved and the spins started along c. All the others leave it out.", "The hull is built from a list of measured and predicted phases of these elements, in the same method. Most of those were relaxed by a learned potential and then loosely by DFT, which in a few left the potential's cell as it was.", "In our tests the cohesive energies of 22 transition metals missed by 0.4 eV per atom on average, and a compound carries its elements' errors in proportion.", "The states at the Fermi level are averaged over about 0.1 eV.", "A label such as S1 counts that element's sites, in the structure's order.", "Our list of phases has no other structure of this formula, so none was compared.", "Without a U, r²SCAN can turn an insulating sulfide or selenide with moments into a metal, as r²SCAN did GaV₄S₈ in our tests, though most such metals had no gap in HSE06 either."], "caution": "Some of these results are doubtful; see the notes after them.", "values": {"formation_energy_eV_per_atom": -0.826, "energy_above_hull_meV_per_atom": 70, "cohesive_energy_eV_per_atom": 4.41, "band_gap_eV": 0.0, "states_at_fermi_level_per_eV_per_atom": 0.45, "unenhanced_sommerfeld_coefficient_mJ_per_K2_per_mol_of_atoms": 1.05, "density_g_per_cm3": 6.71, "volume_Å3_per_atom": 16.51, "magnetic_order": "antiferromagnetic", "kind_of_order_is_decided_in_this_method": false, "net_moment_μB_per_formula_unit": 0.0, "formation_energy_with_spin_orbit_eV_per_atom": -0.822, "band_gap_with_spin_orbit_eV": 0.0, "states_at_fermi_level_with_spin_orbit_per_eV_per_atom": 0.44, "dimensions_of_bonding": 3, "is_polar": false, "nearest_neighbours_Å": {"Pd–S": 2.28, "V–S": 2.33, "Au–S": 2.34}, "neighbours": {"Pd": "2 S at 2.28 Å (180° apart)", "Au": "2 S at 2.34 Å (180° apart)", "V": "6 S (3 at 2.33 and 3 at 2.34 Å) and 6 V at 3.19 Å [VS₆ trigonal prism]", "S1": "1 Pd at 2.28 Å and 3 V at 2.34 Å", "S2": "3 V at 2.33 Å and 1 Au at 2.34 Å"}, "shortest_distances_of_other_pairs_Å": {"Pd–Pd": 3.19, "Au–Au": 3.19}, "lowest_mixture_of_other_formulas": [{"formula": "V3S4", "space_group": "C2/m", "share_of_atoms": 0.438, "formation_energy_eV_per_atom": -1.304, "structure_is_from": "the Materials Project"}, {"formula": "PdS", "space_group": "P4_2/m", "share_of_atoms": 0.25, "formation_energy_eV_per_atom": -0.467, "structure_is_from": "the Materials Project"}, {"formula": "AuVS2", "space_group": "P6_3/mmc", "share_of_atoms": 0.25, "formation_energy_eV_per_atom": -0.835}, {"formula": "Au", "share_of_atoms": 0.062}], "energy_above_that_mixture_meV_per_atom": 70}, "structure": {"cell": {"a": 3.188, "c": 15.001}, "sites": [["Pd", "1a", 0, 0, 0], ["Au", "1b", 0, 0, 0.5], ["V", "2d", "1/3", "2/3", 0.2486], ["S", "2c", 0, 0, 0.1523], ["S", "2c", 0, 0, 0.3443]], "relaxed_in": "r²SCAN", "before_relaxation": {"source": "a calculated one from the Open Quantum Materials Database", "space_group": "P-3m1", "cell": {"a": 3.167, "c": 15.168}, "sites": [["Pd", "1a", 0, 0, 0], ["Au", "1b", 0, 0, 0.5], ["V", "2d", "1/3", "2/3", 0.2481], ["S", "2c", 0, 0, 0.1519], ["S", "2c", 0, 0, 0.3435]]}}, "notes_on_the_results": {"notes": ["Through its 6 S, V shares edges with 6 V. That count leaves out Pd and Au.", "The formation energy is relative to fcc Pd (ferromagnetic in r²SCAN, unlike the real metal; the moments lower that metal by about 10 meV per Pd atom), fcc Au, bcc V and orthorhombic S₈.", "The magnetic order is undecided, since the lowest states are too close to rank with confidence. DFT often gives a metal weak moments that the real one lacks, so this one's may not be real.", "In its magnetic order, a distortion shifts atoms by up to 0.01 Å, which is averaged out in the structure that is given."]}, "run_times": {"relaxation_and_ground_state": ["The learned potential PET-OMat, first guess at the structure, which DFT may not use (8 atoms): 11 s on 4 vCPUs (AMD EPYC).", "r²SCAN single point, 8 runs: from 8 s (8 atoms, 288 k-points, light settings) to 37 s (16 atoms, 144 k-points, spin-polarised, light settings) on 4 vCPUs (AMD EPYC), summing to 2.4 min.", "r²SCAN single point, 11 runs (spin-polarised): from 11 s (8 atoms, 882 k-points) to 42 s (16 atoms, 512 k-points) on 16 vCPUs (AMD EPYC), summing to 3.2 min.", "r²SCAN relaxation, 5 runs (spin-polarised): from 10 s (8 atoms, 288 k-points, 6 steps) to 37 s (16 atoms, 144 k-points, 6 steps) on 16 vCPUs, summing to 89 s.", "r²SCAN single point with band energies (16 atoms, 512 k-points, bands at 314 k-points, spin-polarised): 1.7 min on 16 vCPUs (AMD EPYC).", "r²SCAN single point with density of states (16 atoms, 81 k-points, 648-point k-mesh for the density of states, spin-polarised): 45 s on 16 vCPUs (AMD EPYC).", "r²SCAN+SOC single point with density of states (16 atoms, 81 k-points, 648-point k-mesh for the density of states): 1.8 min on 16 vCPUs (AMD EPYC).", "Together these used 2.6 vCPU-hours."]}}